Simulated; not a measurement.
{"formula": "Y7Pt2Bi2", "space_group": "Imm2", "property": "relaxed structure and formation energy", "method": {"name": "r²SCAN", "program": "our DFT code", "known_error": "On alloys and other crystals with few anions or none in our tests, it missed measured formation enthalpies by 0.05 eV per atom and volumes by 1.5% on average. Its competing phases and elements may have used any of our builds. Put on one zero, their energies agreed within 0.13 meV per atom in nine of ten, but about one magnetic run in fifty ended in another state."}, "notes": ["A learned potential took the relaxation's first steps, and DFT finished it. No distortion of lower symmetry was looked for, except any that an order of spins or orbitals brings, so the crystal may be unstable against one.", "The values with spin–orbit coupling rest on a further run, with no atom moved and the spins started along c. All the others leave it out. In our tests on six compounds, our DFT code and VASP differed by 0.01 eV per atom on average in the coupling's effect on the formation energy.", "The hull is built from a list of measured and predicted phases of these elements, in the same method. Most of those were relaxed by a learned potential and then loosely by DFT, which in a few left the potential's cell as it was.", "In our tests the cohesive energies of 22 transition metals missed by 0.4 eV per atom on average, and a compound carries its elements' errors in proportion.", "Without spin–orbit coupling, which lowers free atoms of Tl, Pb, Bi and Po, the cohesive energy is too high.", "The states at the Fermi level are averaged over about 0.1 eV.", "A label such as Y1 counts that element's sites, in the structure's order.", "The formation energy is relative to hcp Y (ferromagnetic in r²SCAN, unlike the real metal; the moments lower that metal by about 40 meV per Y atom), fcc Pt and rhombohedral Bi.", "Our list of phases has no other structure of this formula, so none was compared.", "r²SCAN can give a metal moments that are too large, or that the real one lacks, and can choose the wrong order."], "structure": {"cell": {"a": 4.029, "b": 15.884, "c": 9.7}, "sites": [["Y", "2a", 0, 0, 0], ["Y", "4d", 0, 0.1267, 0.411], ["Y", "4d", 0, 0.3126, 0.6195], ["Y", "4d", 0, 0.3564, 0.2646], ["Pt", "4d", 0, 0.2392, 0.923], ["Bi", "2a", 0, 0, 0.6645], ["Bi", "2b", 0, 0.5, 0.7522]], "relaxed_in": "r²SCAN", "before_relaxation": {"source": "a calculated one from the Alexandria database", "space_group": "Imm2", "cell": {"a": 3.971, "b": 16.013, "c": 9.847}, "sites": [["Y", "2a", 0, 0, 0], ["Y", "4d", 0, 0.1256, 0.4208], ["Y", "4d", 0, 0.3134, 0.6273], ["Y", "4d", 0, 0.354, 0.2758], ["Pt", "4d", 0, 0.2397, 0.9302], ["Bi", "2a", 0, 0, 0.6693], ["Bi", "2b", 0, 0.5, 0.7573]]}}, "values": {"formation_energy_eV_per_atom": -0.928, "energy_above_hull_meV_per_atom": 56, "cohesive_energy_eV_per_atom": 5.0, "band_gap_eV": 0.0, "states_at_fermi_level_per_eV_per_atom": 0.73, "unenhanced_sommerfeld_coefficient_mJ_per_K2_per_mol_of_atoms": 1.72, "density_g_per_cm3": 7.65, "volume_Å3_per_atom": 28.22, "magnetic_order": "antiferromagnetic", "kind_of_order_is_decided_in_this_method": true, "net_moment_μB_per_formula_unit": 0.0, "formation_energy_with_spin_orbit_eV_per_atom": -0.915, "band_gap_with_spin_orbit_eV": 0.0, "states_at_fermi_level_with_spin_orbit_per_eV_per_atom": 0.7, "dimensions_of_bonding": 3, "is_polar": true, "nearest_neighbours_Å": {"Y–Pt": 2.89, "Y–Bi": 3.17}, "neighbours": {"Y1": "3 Bi (2 at 3.17 and 1 at 3.25 Å), 10 Y (4 at 3.78, 4 at 3.80 and 2 at 4.03 Å) and 2 Pt at 3.87 Å", "Y2": "2 Pt at 2.93 Å, 3 Bi (1 at 3.18 and 2 at 3.24 Å) and 3 Y (1 at 3.58 and 2 at 3.60 Å)", "Y3": "3 Pt (2 at 2.89 and 1 at 3.17 Å), 1 Bi at 3.24 Å and 8 Y at 3.51 to 3.78 Å", "Y4": "3 Pt (2 at 2.95 and 1 at 3.80 Å), 2 Bi at 3.19 Å and 10 Y at 3.51 to 4.03 Å", "Pt": "9 Y (7 at 2.89 to 3.17 and 2 at 3.80 to 3.87 Å)", "Bi1": "7 Y (2 at 3.18, 4 at 3.19 and 1 at 3.25 Å)", "Bi2": "8 Y (2 at 3.17 and 6 at 3.24 Å)"}, "lowest_mixture_of_other_formulas": [{"formula": "Y5PtBi2", "space_group": "Pnma", "share_of_atoms": 0.727, "formation_energy_eV_per_atom": -0.979, "structure_is_by_analogy": true}, {"formula": "Y2Pt", "space_group": "Pnma", "share_of_atoms": 0.273, "formation_energy_eV_per_atom": -0.998, "structure_is_from": "the Materials Project"}], "energy_above_that_mixture_meV_per_atom": 56}, "run_times": {"relaxation_and_ground_state": ["The learned potential PET-MAD, first guess at the structure, which DFT may not use (11 atoms): 11 s on 4 vCPUs (AMD EPYC).", "Our DFT code, r²SCAN single point, 2 runs (11 atoms): 22 s (160 k-points, light settings) and 51 s (40 k-points, spin-polarised) on 4 vCPUs.", "Our DFT code, r²SCAN single point, 6 runs (spin-polarised): from 20 s (11 atoms, 192 k-points, light settings) to 94 s (11 atoms, 288 k-points) on 16 vCPUs, summing to 6.1 min.", "Our DFT code, r²SCAN relaxation, 2 runs (spin-polarised, 5 steps): 46 s (11 atoms, 135 k-points) and 93 s (22 atoms, 72 k-points) on 16 vCPUs (AMD EPYC).", "Our DFT code, r²SCAN single point (22 atoms, 96 k-points, spin-polarised, light settings): 3.9 min on 16 vCPUs (Intel Xeon).", "Our DFT code, r²SCAN single point with band energies (22 atoms, 144 k-points, bands at 102 k-points, spin-polarised): 2.6 min on 16 vCPUs (AMD EPYC).", "Our DFT code, r²SCAN single point with density of states (22 atoms, 32 k-points, 256-point k-mesh for the density of states, spin-polarised): 59 s on 16 vCPUs (AMD EPYC).", "Our DFT code, r²SCAN+SOC single point with density of states (22 atoms, 32 k-points, 256-point k-mesh for the density of states): 2.8 min on 16 vCPUs (AMD EPYC).", "Together these used 5.1 vCPU-hours."]}}